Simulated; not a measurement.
{"fragment": "SiCl4", "formula": "SiCl4", "covered_by": "N*, 9 in the cell, or 7.2 a nm²", "face": "tetragonal WSi₂(112)", "about": "Part of a network of reactions for the thermal atomic layer deposition of WSi2 on itself. The slab was cut from the crystal at rev-vdW-DF2's lattice (a = 3.226, c = 7.858 Å), and is 8.4 Å thick, with its lowest 57% of atoms held and Si outermost. In rev-vdW-DF2 it had the lowest surface energy of 19 endings of 9 low-index faces that aren't polar, each in its smallest cell, at chemical potentials midway between those of the film's equilibria with its two neighbouring solids. In rev-vdW-DF2's tests of this slab with Cl, CO and an adatom, a finer k-mesh than the energies' moved an energy of adsorption by up to 0.005 eV (0.3%), a wider cell (where the site was the same) by 0.04 eV (2.4%), and more held layers by 0.09 eV (5.5%), where the percentages are of those energies' mean size. Its outer atoms shift off their symmetric places, in patterns that lie within 0.02 eV a cell of one another. The film is taken to be this form of the crystal, though it may grow in another, or be amorphous.", "method": "Plane-wave PAW DFT in our DFT code. rev-vdW-DF2 made the structures and vibrations, from starts that learned potentials proposed, and r²SCAN+rVV10, optB88-vdW and RPBE are single points on those structures. optB88-vdW is close kin to rev-vdW-DF2, so their agreement shows little. RPBE has no dispersion, so it binds large fragments too weakly, to the slab and to each other. A star marks what is adsorbed. Energies are electronic, with no zero-point energy unless they say so. PET-MAD ran with D3 dispersion. The slab is W24Si60, with its lowest 48 atoms held, in a cell of 1.24 nm² by 27.5 Å, with a dipole correction. Its k-mesh is 2×2 shifted for structures and 3×3 for energies, which are extrapolated from a Gaussian smearing of 0.2 eV. Each energy had a search for lower electronic states. rev-vdW-DF2's also tested for a magnet, and the other methods have spin only where it found one. In a bond or a structure the slab's atoms are marked (s) and the layer's (l), and z is from the slab's highest atom under the layer alone. Atoms count as bonded within 1.22 times the sum of their covalent radii plus 0.1 Å, and hollows of different stacking aren't told apart. Wavenumbers are with the slab held still, so by the reduced mass the stretch of a bond to one of its atoms is too low, by up to about half where that atom is much the lighter. The layer is held still too, so the stretch of a heavy atom's bond to one of its light atoms can be several times too low. The layer's copies are spectators, and whatever the equation names is added to them. Every structure has that same count, which stay whole on the slab but are arranged anew, and its energy is taken against the layer alone, as its own search arranged it, which needn't be the lowest way. What is added can squeeze the spectators into the rest of a small cell, which can cost more than on a wide face at this coverage. Only a metal atom that is added, bare or in a complex, may bond to spectators, and not if one of its ligands is their like. Any other bond to one counts as another species, and so as another step. Whether such a layer would form, or last at a process's temperature, isn't tested here.", "the_layer_alone_in_rev-vdW-DF2": {"copies_by_their_bonds": {"N to 2 Si and 1 W": 7, "N to 3 Si": 2}, "it_rebuilds_the_face": "It moves atoms of the slab by up to about 1.2 Å."}, "known_errors": ["Against 9 binding energies of H, O and small molecules on Ru, Rh and Ir, derived from measurements, the mean absolute error was 0.33 eV (29% of the mean size) in rev-vdW-DF2, 0.49 (43%) in r²SCAN+rVV10, 0.33 (29%) in optB88-vdW and 0.29 (25%) in RPBE. In rev-vdW-DF2, all of them were too strong. RPBE's error is mostly that of NH₃ and two alkanes, which it binds too weakly or not at all. In rev-vdW-DF2, 7 differences between them of over 0.2 eV (0.61 on average) were 25% off, and 100% had the right sign. So rev-vdW-DF2 missed our pass mark (0.2 eV and 25%, with differences under 50% off and 85% right in sign). Trends between faces are barely tested. No measured case had a halogen, a precursor or a large ligand, or was on Mo or a compound.", "That check is of clean faces. Among spectators only two values were checked, water's binding among O on Ru and CO's barrier to burning among O on Rh (with 0.44 of a layer, against the measured 0.5), and the mean absolute error was 0.18 eV (20% of the mean size) in rev-vdW-DF2, 0.33 (37%) in r²SCAN+rVV10, 0.18 (21%) in optB88-vdW and 0.27 (30%) in RPBE. These are too few for a pass.", "A lower arrangement may exist. A fragment that is no step's reactant has seldom had such a start.", "Of 161 random states and tops on covered faces, a search twice as long from another seed found one lower by over 0.1 eV for 29 (18%), by 1.12 eV at most, and only a higher one for 25. It found one for 1 of the 2 that had none.", "In 14 random cases with no spin in the narrower cells, VASP's r²SCAN+rVV10 gave the saddles' heights over their two ends within 0.008 eV of this program's on average (1.0% of their mean size), and 0.04 eV at worst."], "search": "The learned potential PET-MAD relaxed 112 starts, and then 64 changes to the lowest. The starts brought the free molecule down onto the layer or into a hole in it, or took its poses from the clean face, so a lower form may lie behind a barrier. Another learned potential relaxed the lowest again. DFT relaxed 6 of the proposed structures.", "reaction": "SiCl4(g) → SiCl4*", "its_energy_eV": {"covered": {"rev-vdW-DF2": -0.52, "r²SCAN+rVV10": -0.58, "optB88-vdW": -0.66, "RPBE": 0.28, "range": "0.94 eV, 184% of their mean size (0.14 eV without RPBE)", "signs": "differ, but only by RPBE's"}, "clean": {"rev-vdW-DF2": -0.41, "r²SCAN+rVV10": -0.43, "optB88-vdW": -0.52, "RPBE": 0.23}}, "rise_from_the_clean_face_eV": {"rev-vdW-DF2": -0.11, "r²SCAN+rVV10": -0.15, "optB88-vdW": -0.14, "RPBE": 0.06, "range": "0.21 eV, 183% of their mean size (0.04 eV without RPBE)", "signs": "differ, but only by RPBE's"}, "in_rev-vdW-DF2": {"bonded": "it lies clear of the slab", "bonded_on_the_clean_face": "no bond to the slab", "bonds_to_the_slab_Å": "none, and the nearest contact is 3.57 Å", "own_bonds_Å": {"Cl1–Si2": 2.04, "Si2–Cl3": 2.04, "Si2–Cl4": 2.04, "Si2–Cl5": 2.05}, "bader_charge_e": -0.01, "bader_charges_e": {"Cl1": -0.72, "Si2": 2.86, "Cl3": -0.71, "Cl4": -0.71, "Cl5": -0.72}, "work_function_eV": {"the_layer_alone": 4.98, "with_it": 4.93}, "wavenumbers_cm-1": "13 15 25 40 54 55 142 145 202 207 209 391 566 582 586", "to_the_nearest_spectators_Å": ["Si2–N(l) 3.40", "Cl1–N(l) 3.70", "Cl3–N(l) 3.72"], "structure_Å": "Cl1 0.00 0.00 2.43; Si2 0.37 1.79 3.33; Cl3 2.25 2.46 2.95; Cl4 0.16 1.54 5.34; Cl5 -1.01 3.17 2.71; N(l) 0.74 2.14 -0.04; N(l) -0.90 -2.60 -0.05; N(l) 3.06 0.24 0.08"}, "doubts": ["Some of these results are doubtful; see the notes after them."], "notes_on_the_results": {"doubts": ["SiCl4*, with the layer, moves an atom of the slab by about 1.19 Å, so it doesn't simply lie on the face as that was cut."]}, "run_times": ["a search for a fragment's layers with the learned potential PET-MAD (102 atoms): 2,433 s on 16 vCPUs (AMD EPYC).", "anneals by molecular dynamics, and relaxations with a learned potential, and not DFT (93 atoms): 105 s on one shared H100.", "relaxations with a learned potential, and not DFT, 2 runs (93 to 98 atoms): 2 s each on one shared H100.", "rev-vdW-DF2 relaxation of a slab in our DFT code, 11 runs (93 to 98 atoms): 72 to 524 s each on 16 vCPUs (AMD EPYC, Intel Xeon).", "rev-vdW-DF2 single point on a slab in our DFT code, with a search for lower electronic states, 4 runs (93 to 98 atoms): 34 to 670 s each on 16 vCPUs (AMD EPYC, Intel Xeon).", "a search for a fragment's poses with the learned potential PET-MAD (89 atoms): 364 s on 16 vCPUs (AMD EPYC).", "a search for a fragment's poses among spectators with the learned potential PET-MAD (98 atoms): 473 s on 16 vCPUs (AMD EPYC).", "r²SCAN+rVV10 single point on a slab in our DFT code, with a search for lower electronic states, 2 runs (93 to 98 atoms): 109 to 127 s each on 16 vCPUs (AMD EPYC).", "optB88-vdW single point on a slab in our DFT code, with a search for lower electronic states, 2 runs (93 to 98 atoms): 37 to 110 s each on 16 vCPUs (AMD EPYC, Intel Xeon).", "RPBE single point on a slab in our DFT code, with a search for lower electronic states, 2 runs (93 to 98 atoms): 25 to 32 s each on 16 vCPUs (AMD EPYC).", "rev-vdW-DF2 force constants of an adsorbate by finite differences in our DFT code (98 atoms): 392 s on 16 vCPUs (AMD EPYC)."]}